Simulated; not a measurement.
{"formula": "MgIr4Zn2Ga", "space_group": "P4/mmm", "property": "relaxed structure and formation energy", "method": {"name": "r²SCAN", "program": "our DFT code", "known_error": "On alloys and other crystals with few anions or none in our tests, it missed measured formation enthalpies by 0.05 eV per atom and volumes by 1.5% on average. Its competing phases and elements may have used any of our builds. Put on one zero, their energies agreed within 0.13 meV per atom in nine of ten, but about one magnetic run in fifty ended in another state."}, "notes": ["A learned potential took the relaxation's first steps, and DFT finished it. No distortion of lower symmetry was looked for, except any that an order of spins or orbitals brings, so the crystal may be unstable against one.", "The values with spin–orbit coupling rest on a further run, with no atom moved. All the others leave it out. In our tests on six compounds, our DFT code and VASP differed by 0.01 eV per atom on average in the coupling's effect on the formation energy.", "The hull is built from a list of measured and predicted phases of these elements, in the same method. Most of those were relaxed by a learned potential and then loosely by DFT, which in a few left the potential's cell as it was.", "In our tests the cohesive energies of 22 transition metals missed by 0.4 eV per atom on average, and a compound carries its elements' errors in proportion.", "The states at the Fermi level are averaged over about 0.1 eV.", "A label such as Zn1 counts that element's sites, in the structure's order.", "The formation energy is relative to hcp Mg, fcc Ir, hcp Zn and α-Ga.", "Our list of phases has no other structure of this formula, so none was compared."], "values": {"formation_energy_eV_per_atom": -0.34, "energy_above_hull_meV_per_atom": 43, "cohesive_energy_eV_per_atom": 4.84, "band_gap_eV": 0.0, "states_at_fermi_level_per_eV_per_atom": 0.38, "unenhanced_sommerfeld_coefficient_mJ_per_K2_per_mol_of_atoms": 0.89, "density_g_per_cm3": 14.91, "volume_Å3_per_atom": 13.84, "magnetic_order": "none", "formation_energy_with_spin_orbit_eV_per_atom": -0.316, "band_gap_with_spin_orbit_eV": 0.0, "states_at_fermi_level_with_spin_orbit_per_eV_per_atom": 0.47, "dimensions_of_bonding": 3, "is_polar": false, "nearest_neighbours_Å": {"Ir–Ga": 2.59, "Ir–Zn": 2.59, "Mg–Ir": 2.65}, "neighbours": {"Mg": "8 Ir at 2.65 Å and 6 Zn (4 at 3.02 and 2 at 3.03 Å)", "Ir": "4 Zn (2 at 2.59 and 2 at 2.65 Å), 2 Ga at 2.59 Å, 2 Mg at 2.65 Å and 5 Ir (1 at 2.95 and 4 at 3.02 Å)", "Zn1": "8 Ir at 2.59 Å, 4 Ga at 3.02 Å and 2 Mg at 3.03 Å", "Zn2": "8 Ir at 2.65 Å, 4 Mg at 3.02 Å and 2 Ga at 3.03 Å", "Ga": "8 Ir at 2.59 Å and 6 Zn (4 at 3.02 and 2 at 3.03 Å)"}, "lowest_mixture_of_other_formulas": [{"formula": "MgIr4ZnGa2", "space_group": "P4/mmm", "share_of_atoms": 0.435, "formation_energy_eV_per_atom": -0.466, "structure_is_from": "OQMD"}, {"formula": "Ir4Zn9", "space_group": "I4/mmm", "share_of_atoms": 0.283, "formation_energy_eV_per_atom": -0.305, "structure_is_from": "our own calculations"}, {"formula": "MgIr3", "space_group": "Imm2", "share_of_atoms": 0.217, "formation_energy_eV_per_atom": -0.28, "structure_is_by_analogy": true}, {"formula": "MgIr2Ga", "space_group": "Fm-3m", "share_of_atoms": 0.065, "formation_energy_eV_per_atom": -0.51, "structure_is_from": "the Materials Project"}], "energy_above_that_mixture_meV_per_atom": 43}, "structure": {"cell": {"a": 4.271, "c": 6.069}, "sites": [["Mg", "1a", 0, 0, 0], ["Ir", "4i", 0, 0.5, 0.2572], ["Zn", "1b", 0, 0, 0.5], ["Zn", "1c", 0.5, 0.5, 0], ["Ga", "1d", 0.5, 0.5, 0.5]], "relaxed_in": "r²SCAN", "before_relaxation": {"source": "a calculated one from the Open Quantum Materials Database", "space_group": "P4/mmm", "cell": {"a": 4.315, "c": 6.117}, "sites": [["Mg", "1a", 0, 0, 0], ["Ir", "4i", 0, 0.5, 0.2576], ["Zn", "1b", 0, 0, 0.5], ["Zn", "1c", 0.5, 0.5, 0], ["Ga", "1d", 0.5, 0.5, 0.5]]}}, "notes_on_the_results": {"notes": ["No lower state came from starting with parallel spins."]}, "run_times": {"relaxation_and_ground_state": ["The learned potential PET-MAD, first guess at the structure, which DFT may not use (8 atoms): 12 s on 4 vCPUs (AMD EPYC).", "Our DFT code, r²SCAN single point, 5 runs (8 atoms): from 6 s (256 k-points, light settings) to 13 s (768 k-points) on 4 vCPUs (AMD EPYC), summing to 45 s.", "Our DFT code, r²SCAN relaxation (8 atoms, 360 k-points, 5 steps): 13 s on 4 vCPUs (AMD EPYC).", "Our DFT code, r²SCAN single point with band energies (8 atoms, 392 k-points, bands at 193 k-points): 14 s on 4 vCPUs (AMD EPYC).", "Our DFT code, r²SCAN single point with density of states (8 atoms, 245 k-points, 1,960-point k-mesh for the density of states): 11 s on 4 vCPUs (AMD EPYC).", "Our DFT code, r²SCAN+SOC single point with density of states (8 atoms, 245 k-points, 1,960-point k-mesh for the density of states): 19 s on 16 vCPUs (AMD EPYC).", "Together these used 11 vCPU-minutes."]}}